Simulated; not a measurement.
{"formula": "C2H18F6N8O2Si", "space_group": "P-1", "property": "spin–orbit splittings at the band edges", "method": {"name": "r²SCAN with spin–orbit coupling", "program": "dft", "known_error": "In our tests on 11 semiconductors with no atom heavier than tellurium, r²SCAN's split-off energies were typically 5% under the measured ones (in Carrier and Wei, arXiv:cond-mat/0403409), while its gaps are usually too narrow, and its spin splittings have had only one test against measurement (Sakano et al., arXiv:1205.3005)."}, "notes": ["The bands, and so the gap, were made self-consistent with spin–orbit coupling, with no atom moved.", "The crystal has an inversion, which with time reversal keeps every level twofold, so no band's spins are split.", "Coordinates of k are in the reciprocal axes of the conventional cell.", "The remaining notes are on the crystal's structure and ground state.", "In a crystal of molecules, the gap in r²SCAN+rVV10 was typically 35 to 45% narrower than by G₀W₀ in our tests."], "structure": {"cell": {"a": 6.39, "b": 6.516, "c": 7.667, "alpha": 73.73, "beta": 84.01, "gamma": 91.87}, "sites": [["Si", "1a", 0, 0, 0], ["C", "2i", 0.4756, 0.238, 0.5232], ["O", "2i", 0.2736, 0.4565, 0.1354], ["N", "2i", 0.1747, 0.6773, 0.6235], ["N", "2i", 0.2698, 0.2408, 0.51], ["N", "2i", 0.3926, 0.6788, 0.6301], ["N", "2i", 0.4497, 0.8417, 0.3183], ["H", "2i", 0.1138, 0.5238, 0.6777], ["H", "2i", 0.1115, 0.7661, 0.7033], ["H", "2i", 0.1617, 0.1672, 0.617], ["H", "2i", 0.2221, 0.3818, 0.0534], ["H", "2i", 0.2239, 0.3082, 0.3848], ["H", "2i", 0.2565, 0.6077, 0.0809], ["H", "2i", 0.2933, 0.8612, 0.3183], ["H", "2i", 0.457, 0.6163, 0.7483], ["H", "2i", 0.4499, 0.08, 0.7933], ["F", "2i", 0.0531, 1.0065, 0.2102], ["F", "2i", 0.1237, 0.246, 0.9064], ["F", "2i", 0.2323, 0.8874, 0.9674]], "relaxed_in": "r²SCAN+rVV10", "starting_structure": "a measured one from the Crystallography Open Database"}, "values": {"r²SCAN_gap_without_the_coupling_eV": 5.77, "r²SCAN_gap_with_the_coupling_eV": 5.77, "valence_top_at": "near k = (0.5, 0, 0.42)", "conduction_bottom_at": "Γ", "valence_spin_splitting_meV": 0, "valence_spin_splitting_coefficient_α_eV_Å": 0, "conduction_spin_splitting_meV": 0, "conduction_spin_splitting_coefficient_α_eV_Å": 0}, "ground_state": {"method": "r²SCAN+rVV10", "program": "dft", "energy_above_hull_meV_per_atom": 88, "magnetic_order": "none"}, "notes_on_the_results": {"notes": ["Without the coupling, neither edge is a threefold level that lies clear of the other bands, so no split-off energy is given.", "The remaining notes are on the crystal's structure and ground state.", "Its volume ends 7% smaller than in the measured structure from which it began. The calculation leaves out thermal and zero-point expansion."]}, "run_times": {"this_property": ["r²SCAN single point, 2 runs (37 atoms): 7 s (36 k-points) and 11 s (144 k-points) on 16 vCPUs (AMD EPYC).", "r²SCAN single point with band energies, 2 runs (37 atoms, 36 k-points): 8 s (bands at 29 k-points) and 18 s (bands at 145 k-points) on 16 vCPUs (AMD EPYC).", "r²SCAN+SOC single point with band energies (37 atoms, 36 k-points, with a search for the band edges over many further k-points): 18 s on 16 vCPUs (AMD EPYC).", "Together these used 17 vCPU-minutes."]}}